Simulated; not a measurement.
{"formula": "Y2MnIr3", "space_group": "P6_3/mmc", "property": "magnetic ground state among collinear orders", "method": {"name": "r²SCAN", "program": "dft", "known_error": "On metals of V to Ni other than oxides and halides in our tests, it told rightly whether a magnet has a net moment or is an antiferromagnet in 82 of 96, made strong magnets' net moments 14% too large on average, and gave moments to 13 of 22 that have no magnetic order. Its competing phases and elements may have used any of our builds. Put on one zero, their energies agreed within 0.13 meV per atom in nine of ten, but about one magnetic run in fifty ended in another state."}, "notes": ["The moments are spins alone, and a site's is that within a sphere whose radius is about 0.4 of its atom's shortest bond.", "The values with spin–orbit coupling rest on a further run, with no atom moved and the spins started along c. All the others leave it out.", "Plain r²SCAN's moments in the antiferromagnetic metals that we tested were about right where the measured ones are large, but 1 to 2 μB too high where those are about 2 μB or less. Plain r²SCAN also gives moments, small or large, to many metals that have no magnetic order."], "caution": "Some of these results are doubtful; see the notes after them.", "structure": {"cell": {"a": 5.474, "c": 8.228}, "sites": [["Y", "4f", "1/3", "2/3", 0.0638], ["Mn", "2a", 0, 0, 0], ["Ir", "6h", 0.8312, 0.6624, 0.25]], "relaxed_in": "r²SCAN", "starting_structure": "a calculated one from the Alexandria database"}, "values": {"magnetic_order": "antiferromagnetic", "kind_of_order_is_decided_in_this_method": true, "net_moment_μB_per_formula_unit": 0.0, "site_moments_μB": {"Mn": [3.48, -3.48], "Ir": [0.09, -0.09, 0.06, -0.06, 0.0]}, "with_spin_orbit": {"sizes_of_spin_moments_μB": {"Mn": 3.47}}, "without_it_on_the_same_k_points": {"sizes_of_spin_moments_μB": {"Mn": 3.48}}, "list_of_orders": [{"order": "spins opposed in all of the Mn–Mn pairs at 4.12 Å and 2/3 at 5.47 Å", "energy_meV_per_magnetic_atom": -81}, {"order": "the ground state's order (spins opposed in half of the Mn–Mn pairs at 4.12 Å and 2/3 at 5.47 Å)", "energy_meV_per_magnetic_atom": -78}, {"order": "spins opposed in none of the Mn–Mn pairs at 4.12 Å and 2/3 at 5.47 Å", "energy_meV_per_magnetic_atom": -41}, {"order": "spins opposed in all of the Mn–Mn pairs at 4.12 Å and none at 5.47 Å", "energy_meV_per_magnetic_atom": -27}, {"order": "parallel spins", "energy_meV_per_magnetic_atom": 0}]}, "ground_state": {"method": "r²SCAN", "program": "dft", "energy_above_hull_meV_per_atom": 18}, "notes_on_the_results": {"notes": ["By their coarse meshes of k-points, the list's energies can be several meV off.", "The crystal lies 18 meV per atom above another structure of this formula, one built by analogy with a form of Y₂NiIr₃, in space group R-3m.", "Spins are opposed in half of the Mn–Mn pairs at 4.11 Å and in 2/3 at 5.47 Å. The spins form (101) layers 2.1 Å apart, two up and two down.", "This is the lowest state found from six collinear starts. The list's distances and energies, per Mn, are from rougher runs with fewer k-points, on the structure relaxed from parallel spins. With the two compared states relaxed and with the full k-points, this state lies 85 meV per Mn below parallel spins. The order that is lowest in the list ends 6.0 meV per Mn above this one. The list leaves out further states, from −16.3 up.", "By our own fit to the orders' energies, the couplings compete. So a non-collinear order, which this search leaves out, may be lower.", "In its magnetic order, a distortion shifts atoms by up to 0.03 Å, which is averaged out in the structure that is given."]}}